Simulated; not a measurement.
{"subject": "A step of wet etching: the Si–O bond of Si(OH)–O at a corner of the cage Si₄O₆, whose other corners bear H, attacked in water by HF₂⁻, with 3 further water molecules", "context": "The cluster is a free molecule that stands for one site of SiO₂, with no lattice to hold it. The etchant is met in buffered and dilute HF. Clusters and etchants are crossed systematically, so this needn't be a workable etch, and one step's rate isn't a film's etch rate.", "cluster_smiles": "O[Si:1]12O[SiH]3O[SiH](O[SiH](O3)[O:2]1)O2", "etchant_smiles": "[F-:3].F", "numbered_atoms": "1 is the centre, 2 leaves it, and 3 or an atom like it attacks. Protons on N, O, S and halogens are free to move, so the names are of the starting forms.", "total_charge": -1, "method": {"search": "A learned potential (OrbMol-v2), with a correction for the solvent that we fitted to DFT, searched at random for the complexes, intermediates and saddles, with protons passing directly or by way of the other molecules. It kept only paths on which the named etchant breaks the named bond, though a water may bind the centre too, and which leave the cluster's other bonds whole. So an attack by another of the molecules, on another bond or on a capping group may be faster. Most of that search ran on a quicker network that we taught to copy the potential, which then refined the lowest. All structures are closed shells, so no path by way of radicals, or of the solid's own electrons and holes, was searched.", "structures_and_vibrations": "B3LYP-D4 in PySCF, in a C-PCM continuum of water with SMD's radii (but at least 2 Å for metals), then converged the lowest candidates, followed each saddle downhill to both its ends by relaxations in short steps, and gave the vibrations, by differences of its forces. Its basis is def2-SVP on H to F, and def2-TZVP on heavier atoms without the main groups' f functions, with diffuse functions on N, chalcogens and halogens. Every structure, vibration and energy here is from DFT or beyond. ", "energies": "Final energies are single points by PySCF, in the def2-TZVPD basis with density fitting, in SMD's continuum of water at 25 °C, with SMD18's radii for Br and I and at least 2 Å for each metal. Elements past Kr have def2's scalar-relativistic core potentials, and there is no other relativity, no spin–orbit coupling and no counterpoise correction. The second continuum is C-PCM, with 1.2 times the van der Waals radii (1.32 Å for H, and at least 2.4 Å for metals) and no surface tensions. The values in a vacuum are on the same structures. There most ions with two or more negative charges don't bind their last electrons, which only the basis holds in. CCSD(T) is a composite estimate of its basis limit in a vacuum, with ωB97M-V's solvation energy added: Hartree–Fock in quadruple zeta, MP2's correlation extrapolated from triple and quadruple zeta (both by PySCF), and Psi4's DLPNO-CCSD(T) less its local MP2 in triple zeta, with its normal cut-offs, but for a tight one on pairs and looser ones on triples. The bases are jun-cc-pV(n+d)Z for H, B to F and Al to Cl, cc-pwCVnZ for the d block, and aug-cc-pwCVnZ less its highest diffuse shell for the heavier p block, with core potentials from Cu on. The d block's outer cores and the heavier p block's d shells are correlated, and other cores are frozen. On 14 small reactions of ours, the local approximation was 0.014 eV (0.6% of their mean size) from canonical CCSD(T) on average, and at most 0.04 eV (3%), and bound every complex a little too weakly.", "charges_and_bond_orders": "Charges, Wiberg's bond orders (both in intrinsic atomic orbitals) and frontier levels are ωB97M-V's in SMD. Atoms are numbered by their lines in that point's own structure, and angles are in degrees.", "free_energies": "A free energy adds to each method's energy the zero-point and thermal terms of a rigid rotor and harmonic oscillator, with Grimme's free-rotor entropy for soft modes, at 1 mol/L. Each state is the lowest arrangement that was found for it, with no symmetry number or entropy of conformers, so values are for one bond. Changes of conformer and of hydrogen bonds, the moves of protons away from an intermediate's centre or within the reactants' and products' complexes, and a metal's uptake of water are all taken to be fast.", "barriers_and_rates": "The barrier is the largest rise in free energy along the path, from the separate reactants, their complex, or any intermediate that is reached before that rise's top. B3LYP-D4, with estimated thermal terms, judges which minima off the path are so reached. But where such a minimum seemed deep enough to raise the barrier, and its way in lay within about 30 kJ/mol of that top, ωB97M-V at 25 °C settles it for all methods. Every method's barrier is along the path that is lowest by ωB97M-V, which needn't be its own lowest. Rates are Eyring's, with no tunnelling or recrossing. The continuum is that of pure water at 25 °C at every temperature, which is a rough stand-in for a hot or concentrated bath, and its own entropy is counted in the energy. Bringing molecules together costs a gas's entropy here, so a barrier from the separate reactants probably grows too fast with temperature, by roughly 15 kJ/mol in 100 K, and these rates give no reliable activation energy."}, "known_errors": "These calculations missed their check against measurements, in every method. On 31 measured rates of molecules in water, ωB97M-V's barriers are 13 kJ/mol (17%) off on average, which is over a hundredfold in rate. It orders 49 of 53 clearly different pairs of molecules' rates rightly, but its differences are about as far off as the measured ones are large. Against 19 etch rates of Si, Ge and their compounds, each taken as one site's barrier, it's 27 kJ/mol (30%) off, and orders only 16 of 21 clear pairs rightly, so it doesn't predict selectivities. Its 22 activation energies are 30 kJ/mol (51%) too low on average. No molecule tested an oxidation, fluoride's attack on Si, or any bond of Si or Ge but Si–O, and nothing tested HfO₂, ZrO₂, a low-k film or any III–V compound but AlN. For Si–O bonds, ωB97M-V's barriers are 13 kJ/mol (19%) too high on average for four methylsiloxanes with H₃O⁺ and OH⁻, but 30 (30%) too low against six etch rates of silica. In our own tests, three new searches in place of the one, with an earlier and less thorough way of following them up, moved 102 barriers by 4 kJ/mol (6%) on average, 13 of them by over 10, and by at most 26. Converging and vibrating the structures again in a triple-zeta basis on every atom moved 21 smaller cases' barriers by 1.2 kJ/mol (1.4%) on average, and by at most 4. The forces leave out the grid's response. Adding it, on a finer grid, moved 34 structures' free energies by 0.3 kJ/mol on average (0.4% of a typical barrier), and by at most 3.", "separate_reactants": {"about": "The zero of every level is the cluster alone at 1 mol/L, and the etchant together with its waters at 1 mol/L, each in the continuum. The etchant's waters are arranged as in a further search, for forms with fewer hydrogen bonds, whose softer vibrations lower the free energy. ", "cluster": {"centre": "Si2", "centre's_charge": 1.95, "centre's_neighbours": [{"atoms": "Si2–O10", "group": "O(Si), which leaves", "length_ang": 1.654, "bond_order": 0.69, "charge": -1.02, "hydrogen_bonds_accepted": 0}, {"atoms": "Si2–O1", "group": "OH", "length_ang": 1.6, "bond_order": 0.84, "charge": -0.88, "hydrogen_bonds_accepted": 0, "angle_from_the_leaving_atom": 115}, {"atoms": "Si2–O3", "group": "O(Si)", "length_ang": 1.649, "bond_order": 0.7, "charge": -1.01, "hydrogen_bonds_accepted": 0, "angle_from_the_leaving_atom": 105}, {"atoms": "Si2–O11", "group": "O(Si)", "length_ang": 1.654, "bond_order": 0.69, "charge": -1.02, "hydrogen_bonds_accepted": 0, "angle_from_the_leaving_atom": 105}], "highest_filled_eV": -12.014, "lowest_empty_eV": 0.717}, "etchant_with_its_waters": {"molecules": "HF₂⁻ + 3 H₂O", "highest_filled_eV": -11.33, "imaginary_modes_counted_as_real_per_cm": ["52i"]}}, "mechanism": "associative: the centre takes a new group, and the bond breaks afterwards", "lowest_path_found": [{"point": "the reactants' complex", "molecules": "Si₄H₄O₇ + HF₂⁻ + 3 H₂O", "free_energy_at_25_C_kJ_per_mol": {"ωB97M-V": 23.7, "PBE0-D3(BJ)": 19.0, "r²SCAN-D4": 12.1, "LC-ωPBE-D3(BJ)": 27.5, "ωB97M-V in C-PCM": 19.0}, "energy_without_thermal_terms_by_ωB97M-V_kJ_per_mol": -52.5, "centre": "Si2", "centre's_charge": 1.92, "centre's_neighbours": [{"atoms": "Si2–O10", "group": "O(Si), which leaves", "length_ang": 1.667, "bond_order": 0.66, "charge": -1.01, "hydrogen_bonds_accepted": 1}, {"atoms": "Si2–O1", "group": "OH", "length_ang": 1.592, "bond_order": 0.88, "charge": -0.92, "hydrogen_bonds_accepted": 0, "angle_from_the_leaving_atom": 114}, {"atoms": "Si2–O3", "group": "O(Si)", "length_ang": 1.652, "bond_order": 0.69, "charge": -1.01, "hydrogen_bonds_accepted": 0, "angle_from_the_leaving_atom": 104}, {"atoms": "Si2–O11", "group": "O(Si)", "length_ang": 1.652, "bond_order": 0.71, "charge": -1.01, "hydrogen_bonds_accepted": 0, "angle_from_the_leaving_atom": 104}]}, {"point": "saddle 1", "what": "Between the two ends of its descents, Si2–F12 forms.", "unstable_mode_per_cm": "125i", "that_mode_mostly_changes": ["Si2–F12"], "free_energy_at_25_C_kJ_per_mol": {"ωB97M-V": 38.7, "PBE0-D3(BJ)": 44.6, "r²SCAN-D4": 32.7, "LC-ωPBE-D3(BJ)": 48.7, "ωB97M-V in C-PCM": 38.2}, "energy_without_thermal_terms_by_ωB97M-V_kJ_per_mol": -38.1, "centre": "Si2", "centre's_charge": 1.89, "centre's_neighbours": [{"atoms": "Si2–O10", "group": "O(Si), which leaves", "length_ang": 1.67, "bond_order": 0.66, "charge": -1.01, "hydrogen_bonds_accepted": 0}, {"atoms": "Si2–O1", "group": "OH", "length_ang": 1.604, "bond_order": 0.85, "charge": -0.9, "hydrogen_bonds_accepted": 0, "angle_from_the_leaving_atom": 123}, {"atoms": "Si2–O3", "group": "O(Si)", "length_ang": 1.67, "bond_order": 0.66, "charge": -1.01, "hydrogen_bonds_accepted": 0, "angle_from_the_leaving_atom": 108}, {"atoms": "Si2–O11", "group": "O(Si)", "length_ang": 1.708, "bond_order": 0.61, "charge": -1.03, "hydrogen_bonds_accepted": 0, "angle_from_the_leaving_atom": 99}, {"atoms": "Si2–F12", "group": "F", "length_ang": 2.263, "bond_order": 0.18, "charge": -0.58, "hydrogen_bonds_accepted": 3, "angle_from_the_leaving_atom": 80}]}, {"point": "intermediate 1", "what": "an adduct", "molecules": "Si₄H₄O₇F⁻ + HF + 3 H₂O", "free_energy_at_25_C_kJ_per_mol": {"ωB97M-V": 17.2, "PBE0-D3(BJ)": 17.3, "r²SCAN-D4": 7.6, "LC-ωPBE-D3(BJ)": 24.0, "ωB97M-V in C-PCM": 17.2}, "energy_without_thermal_terms_by_ωB97M-V_kJ_per_mol": -70.6, "centre": "Si2", "centre's_charge": 1.9, "centre's_neighbours": [{"atoms": "Si2–O10", "group": "O(Si), which leaves", "length_ang": 1.854, "bond_order": 0.47, "charge": -1.03, "hydrogen_bonds_accepted": 1}, {"atoms": "Si2–O1", "group": "OH", "length_ang": 1.67, "bond_order": 0.73, "charge": -0.87, "hydrogen_bonds_accepted": 1, "angle_from_the_leaving_atom": 87}, {"atoms": "Si2–O3", "group": "O(Si)", "length_ang": 1.687, "bond_order": 0.65, "charge": -1.02, "hydrogen_bonds_accepted": 0, "angle_from_the_leaving_atom": 93}, {"atoms": "Si2–O11", "group": "O(Si)", "length_ang": 1.711, "bond_order": 0.61, "charge": -1.0, "hydrogen_bonds_accepted": 1, "angle_from_the_leaving_atom": 90}, {"atoms": "Si2–F12", "group": "F", "length_ang": 1.688, "bond_order": 0.52, "charge": -0.64, "hydrogen_bonds_accepted": 0, "angle_from_the_leaving_atom": 174}]}, {"point": "saddle 2", "what": "Between the two ends of its descents, Si2–O10 breaks.", "unstable_mode_per_cm": "186i", "that_mode_mostly_changes": ["Si2–O10"], "free_energy_at_25_C_kJ_per_mol": {"ωB97M-V": 29.3, "PBE0-D3(BJ)": 27.7, "r²SCAN-D4": 18.8, "LC-ωPBE-D3(BJ)": 35.7, "ωB97M-V in C-PCM": 28.6}, "energy_without_thermal_terms_by_ωB97M-V_kJ_per_mol": -49.1, "centre": "Si2", "centre's_charge": 1.94, "centre's_neighbours": [{"atoms": "Si2–O10", "group": "O(Si), which leaves", "length_ang": 2.254, "bond_order": 0.25, "charge": -1.05, "hydrogen_bonds_accepted": 1}, {"atoms": "Si2–O1", "group": "OH", "length_ang": 1.633, "bond_order": 0.79, "charge": -0.89, "hydrogen_bonds_accepted": 0, "angle_from_the_leaving_atom": 80}, {"atoms": "Si2–O3", "group": "O(Si)", "length_ang": 1.654, "bond_order": 0.69, "charge": -1.01, "hydrogen_bonds_accepted": 0, "angle_from_the_leaving_atom": 87}, {"atoms": "Si2–O11", "group": "O(Si)", "length_ang": 1.67, "bond_order": 0.66, "charge": -1.0, "hydrogen_bonds_accepted": 1, "angle_from_the_leaving_atom": 85}, {"atoms": "Si2–F12", "group": "F", "length_ang": 1.646, "bond_order": 0.56, "charge": -0.62, "hydrogen_bonds_accepted": 0, "angle_from_the_leaving_atom": 174}]}, {"point": "the products' complex", "molecules": "Si₄H₅O₇F + F⁻ + 3 H₂O", "free_energy_at_25_C_kJ_per_mol": {"ωB97M-V": -47.3, "PBE0-D3(BJ)": -56.0, "r²SCAN-D4": -66.4, "LC-ωPBE-D3(BJ)": -40.9, "ωB97M-V in C-PCM": -51.3}, "energy_without_thermal_terms_by_ωB97M-V_kJ_per_mol": -126.0, "centre": "Si2", "centre's_charge": 1.99, "centre's_neighbours": [{"atoms": "Si2–O10", "group": "OH(Si), which leaves", "length_ang": 4.766, "bond_order": 0, "charge": -0.94, "hydrogen_bonds_accepted": 0}, {"atoms": "Si2–O1", "group": "OH", "length_ang": 1.587, "bond_order": 0.88, "charge": -0.95, "hydrogen_bonds_accepted": 0}, {"atoms": "Si2–O3", "group": "O(Si)", "length_ang": 1.645, "bond_order": 0.69, "charge": -1.01, "hydrogen_bonds_accepted": 1}, {"atoms": "Si2–O11", "group": "O(Si)", "length_ang": 1.641, "bond_order": 0.7, "charge": -1.02, "hydrogen_bonds_accepted": 0}, {"atoms": "Si2–F12", "group": "F", "length_ang": 1.606, "bond_order": 0.63, "charge": -0.58, "hydrogen_bonds_accepted": 0}]}], "barrier": {"at_25_C_kJ_per_mol": {"ωB97M-V": 38.7, "PBE0-D3(BJ)": 44.6, "r²SCAN-D4": 32.7, "LC-ωPBE-D3(BJ)": 48.7, "ωB97M-V in C-PCM": 38.2}, "range_over_the_methods_kJ_per_mol": 16.0, "that_range_as_percent_of_ωB97M-V's_barrier": 41, "by_ωB97M-V_it_runs": "from the separate reactants to saddle 1", "its_parts_by_ωB97M-V_kJ_per_mol": {"energy_in_a_vacuum": -95.3, "the_continuum": 57.3, "zero_point_energy": 14.1, "thermal_enthalpy": -4.7, "minus_T_times_entropy": 67.4}, "the_same_rise_by_the_structures'_B3LYP-D4_kJ_per_mol": 39.0}, "rates": [{"celsius": 25, "barrier_by_ωB97M-V_kJ_per_mol": 38.7, "log10_of_the_rate_per_second_with_1_mol_per_L_of_etchant": {"ωB97M-V": 6.0, "PBE0-D3(BJ)": 5.0, "r²SCAN-D4": 7.1, "LC-ωPBE-D3(BJ)": 4.3, "ωB97M-V in C-PCM": 6.1}, "log10_of_the_dilute_rate_constant_from_the_separate_reactants_by_ωB97M-V_L_per_mol_s": 6.0}, {"celsius": 80, "barrier_by_ωB97M-V_kJ_per_mol": 50.8, "log10_of_the_rate_per_second_with_1_mol_per_L_of_etchant": {"ωB97M-V": 5.4, "PBE0-D3(BJ)": 4.5, "r²SCAN-D4": 6.2, "LC-ωPBE-D3(BJ)": 3.9, "ωB97M-V in C-PCM": 5.4}}], "net_reaction": {"about": "That bond's reaction with the neutral reagent, between separate molecules in the continuum with no explicit water, each at 1 mol/L but for water, which is pure. Against eight measured equilibria, ωB97M-V's net reactions are 28 kJ/mol (109%) too favourable for the four in which HF replaces a borate's OH, and 6 (47%) off on average for the rest. Against the NBS tables (Wagman et al., J. Phys. Chem. Ref. Data 11, Suppl. 2, 1982), ωB97M-V in SMD hydrates a lone HF 14 kJ/mol (43%) too weakly, and a water 4 kJ/mol (16%) too strongly, which by itself makes the side with HF too high.", "smiles": "F + O[Si]12O[SiH]3O[SiH](O[SiH](O3)O1)O2 >> O[SiH]1O[SiH]2O[SiH](O1)O[Si](O)(F)O2", "free_energy_at_25_C_kJ_per_mol": {"ωB97M-V": -76.9, "PBE0-D3(BJ)": -79.7, "r²SCAN-D4": -86.2, "LC-ωPBE-D3(BJ)": -74.6, "CCSD(T)": -81.4, "ωB97M-V in C-PCM": -75.8}, "energy_without_thermal_terms_by_ωB97M-V_kJ_per_mol": -108.0}, "other_saddles_or_held_points": {"about": "These are the structures' own B3LYP-D4 energies, with no thermal terms, above the reactants' complex. None is on the paths above.", "list": [{"between": ["the products' complex", "an adduct"], "is_a_saddle": true, "energy_kJ_per_mol": -2.2, "changing_bonds_ang": ["Si–O 2.00", "O–H 1.26", "O–H 1.16"]}, {"between": ["the products' complex", "an adduct"], "is_a_saddle": true, "energy_kJ_per_mol": 18.1, "changing_bonds_ang": ["Si–O 2.14", "O–H 1.16", "F–H 1.20"]}, {"between": ["intermediate 1", "an adduct"], "is_a_saddle": true, "energy_kJ_per_mol": 21.5, "changing_bonds_ang": ["Si–O 2.77"]}, {"between": ["intermediate 1", "an adduct"], "is_a_saddle": true, "energy_kJ_per_mol": 29.2, "changing_bonds_ang": ["Si–F 2.28", "F–H 1.11", "O–H 1.25"]}]}, "starts_in_the_search": 8406, "series": ["SiOH with three bridges to a siloxane cage, in which what changes is the cage", "SiR with three bridges to the cage Si₄O₆, in which what changes is the group R on the centre", "Si(OH)–O at a corner of the cage Si₄O₆, whose other corners bear H with each etchant"], "structures_ang": {"the separate cluster": ["O -0.024 -1.476 2.688", "Si -0.026 -0.721 1.277", "O 0.973 0.590 1.333", "Si 1.116 1.520 -0.035", "O 1.568 0.453 -1.224", "Si 0.613 -0.879 -1.489", "O -0.903 -0.265 -1.765", "Si -1.562 0.739 -0.619", "O -0.441 1.946 -0.420", "O -1.494 -0.132 0.792", "O 0.506 -1.619 -0.007", "H -0.549 -2.275 2.850", "H 2.018 2.651 0.117", "H 1.099 -1.751 -2.548", "H -2.894 1.219 -0.951"], "the reactants' complex": ["O -2.439 0.963 0.452", "Si -1.207 0.916 -0.557", "O 0.253 1.252 0.140", "Si 1.624 1.212 -0.784", "O 1.272 2.273 -2.029", "Si -0.103 2.033 -2.918", "O 0.022 0.475 -3.482", "Si 0.271 -0.730 -2.369", "O 1.622 -0.273 -1.529", "O -0.980 -0.565 -1.289", "O -1.341 1.981 -1.812", "F 2.242 -0.516 1.501", "F 1.509 -2.632 1.053", "O -1.944 -0.579 2.472", "O 0.497 0.406 3.305", "O -1.156 -2.636 0.797", "H -2.334 0.394 1.294", "H 2.861 1.582 -0.122", "H -0.308 3.017 -3.970", "H 0.363 -2.059 -2.954", "H 1.874 -1.590 1.261", "H -1.085 -0.228 2.821", "H -1.689 -1.396 1.976", "H 0.470 1.370 3.215", "H 1.153 0.108 2.626", "H -0.176 -2.676 0.910", "H -1.269 -2.102 -0.010"], "saddle 1": ["O -1.749 0.370 0.880", "Si -0.726 -0.570 0.079", "O -0.392 -0.363 -1.545", "Si 0.304 -1.583 -2.405", "O -0.749 -2.862 -2.310", "Si -1.193 -3.330 -0.774", "O 0.241 -3.735 -0.031", "Si 1.377 -2.528 0.063", "O 1.621 -2.063 -1.513", "O 0.620 -1.258 0.787", "O -1.703 -1.965 -0.033", "F 0.612 1.252 0.204", "F 2.785 1.045 -0.743", "O -1.584 2.889 1.808", "O -0.470 3.530 -0.697", "O 0.971 2.127 2.714", "H -1.588 1.306 1.176", "H 0.640 -1.215 -3.773", "H -2.156 -4.424 -0.775", "H 2.601 -2.942 0.736", "H 1.870 1.104 -0.356", "H -1.309 3.327 0.973", "H -0.744 2.783 2.307", "H -0.042 2.666 -0.489", "H -1.086 3.336 -1.420", "H 0.932 1.727 1.814", "H 0.919 1.376 3.324"], "intermediate 1": ["O -1.196 2.140 -0.116", "Si 0.264 1.435 -0.515", "O 1.080 1.750 -1.958", "Si 1.964 0.627 -2.755", "O 2.864 -0.148 -1.590", "Si 2.067 -0.883 -0.330", "O 1.000 -1.921 -1.058", "Si -0.072 -1.187 -2.107", "O 0.892 -0.520 -3.290", "O -0.711 0.052 -1.272", "O 1.174 0.297 0.383", "F 1.029 2.701 0.298", "F -0.961 -2.499 2.012", "O -2.334 -0.951 0.773", "O -2.067 1.199 2.467", "O 0.318 -0.170 3.037", "H -1.953 1.682 -0.509", "H 2.785 1.176 -3.828", "H 2.971 -1.558 0.594", "H -1.035 -2.138 -2.655", "H -1.549 -1.862 1.457", "H -2.386 -0.177 1.394", "H -1.808 -0.612 0.009", "H -1.778 1.760 1.719", "H -1.228 0.799 2.797", "H 0.717 0.068 2.174", "H -0.049 -1.059 2.870"], "saddle 2": ["O 1.276 -2.289 -1.568", "Si 0.593 -0.875 -2.015", "O 1.466 0.365 -2.677", "Si 1.289 1.964 -2.336", "O -0.351 2.176 -2.153", "Si -1.126 1.291 -0.986", "O -0.310 1.608 0.411", "Si 1.344 1.260 0.404", "O 1.929 2.217 -0.841", "O 1.482 -0.271 -0.034", "O -0.836 -0.288 -1.380", "F -0.043 -1.486 -3.405", "F -0.060 -0.797 3.776", "O 0.324 -1.908 1.708", "O -1.543 1.418 2.999", "O -2.005 -2.270 0.331", "H 1.781 -2.218 -0.743", "H 1.860 2.830 -3.359", "H -2.551 1.583 -0.889", "H 1.932 1.676 1.678", "H 0.113 -1.290 2.854", "H -0.553 -2.094 1.283", "H 0.789 -1.286 1.069", "H -1.186 1.553 2.101", "H -1.043 0.646 3.332", "H -2.789 -1.922 0.783", "H -1.783 -1.595 -0.341"], "the products' complex": ["O 0.939 1.759 2.019", "Si 1.925 0.744 1.301", "O 1.241 -0.701 0.917", "Si 1.241 -1.516 -0.519", "O 2.584 -0.970 -1.314", "Si 2.683 0.665 -1.581", "O 1.325 1.035 -2.419", "Si -0.142 0.264 -2.498", "O -0.037 -0.997 -1.414", "O -1.347 1.260 -2.126", "O 2.587 1.335 -0.079", "F 3.157 0.442 2.285", "F -1.453 1.422 2.260", "O -1.316 -1.211 2.517", "O -2.570 -1.735 0.101", "O -2.767 1.068 0.025", "H -0.094 1.621 2.110", "H 1.222 -2.958 -0.318", "H 3.898 1.067 -2.277", "H -0.310 -0.260 -3.856", "H -2.268 1.268 0.863", "H -0.383 -1.349 2.284", "H -1.415 -0.225 2.483", "H -2.127 -1.645 0.981", "H -1.838 -1.691 -0.538", "H -1.864 1.219 -1.250", "H -2.870 0.089 0.044"]}, "run_times": ["search by a learned potential (OrbMol-v2) plus a model of solvation (27 atoms): 1,042 s on 32 vCPUs (AMD EPYC).", "convergence of saddles, with the descents to their ends, by B3LYP-D4 in C-PCM water, in PySCF, 6 runs (27 atoms): 424 to 1,328 s each on 16 vCPUs (AMD EPYC).", "relaxation of the lowest candidates by B3LYP-D4 in C-PCM water, in PySCF, 3 runs (27 atoms): 521 to 782 s each on 16 vCPUs (AMD EPYC, Intel Xeon).", "vibrations by B3LYP-D4 in C-PCM water, in PySCF, 5 runs (27 atoms): 756 to 1,168 s each on 32 vCPUs (AMD EPYC, Intel Xeon).", "def2-TZVPD single points in PySCF, in four functionals in SMD water, and in ωB97M-V also in C-PCM and a vacuum, 9 runs (27 atoms): 673 to 1,227 s each on 8 vCPUs (AMD EPYC, Intel Xeon).", "search by a learned potential (OrbMol-v2) plus a model of solvation, 3 runs (12 to 17 atoms): 115 to 333 s each on 16 vCPUs (AMD EPYC).", "relaxation of the lowest candidates by B3LYP-D4 in C-PCM water, in PySCF, 2 runs (15 to 17 atoms): 135 to 243 s each on 8 vCPUs (AMD EPYC).", "vibrations by B3LYP-D4 in C-PCM water, in PySCF, 2 runs (15 to 17 atoms): 245 to 376 s each on 16 vCPUs (AMD EPYC).", "relaxation of the lowest candidates by B3LYP-D4 in C-PCM water, in PySCF, 2 runs (2 to 12 atoms): 12 to 105 s each on 4 vCPUs (AMD EPYC).", "vibrations by B3LYP-D4 in C-PCM water, in PySCF, 2 runs (2 to 12 atoms): 7 to 189 s each on 4 vCPUs (AMD EPYC).", "search by a learned potential (OrbMol-v2) plus a model of solvation (2 atoms): 11 s on 4 vCPUs (AMD EPYC).", "def2-TZVPD single points in PySCF, in four functionals in SMD water, and in ωB97M-V also in C-PCM and a vacuum, 4 runs (2 to 17 atoms): 11 to 561 s each on 4 vCPUs (AMD EPYC, Intel Xeon)."]}